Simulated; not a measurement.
{"formula": "Rb3Ag2VBr9", "space_group": "P-3m1", "property": "band gap", "method": {"name": "HSE06, without phonons or spin–orbit coupling", "program": "dft", "known_error": "In our tests HSE06 and r²SCAN disagreed on which magnets are half-metals, as on Co₂MnSi and Co₂FeSi, and we have no test of one spin's gap against measurement."}, "notes": ["HSE06 exaggerates a metal's splitting of the spins, and can make a half-metal of one that really has no such gap, or no moments.", "The calculation keeps the crystal's symmetry, so it could miss a gap that needs orbitals or charges to order, or atoms to pair.", "The remaining notes are on the crystal's structure and ground state.", "r²SCAN+U+rVV10 can choose the wrong magnetic order, or give one to a crystal that really has none."], "caution": "The crystal's structure or ground state is in some doubt; see the notes after the results.", "values": {"band_gap_eV": 0.0, "gap_of_one_spin_eV": 1.97, "sizes_of_the_largest_moments_within_atomic_spheres_μB": {"V": 1.88, "Ag": 0.15, "Br": 0.15}}, "structure": {"cell": {"a": 7.526, "c": 9.295}, "sites": [["Rb", "1a", 0, 0, 0], ["Rb", "2d", "1/3", "2/3", 0.3259], ["Ag", "2d", "1/3", "2/3", 0.8343], ["V", "1b", 0, 0, 0.5], ["Br", "3e", 0.5, 0, 0], ["Br", "6i", 0.1604, 0.8396, 0.6567]], "relaxed_in": "r²SCAN+U+rVV10 (U = 1 eV on V)", "starting_structure": "a calculated one from the Alexandria database"}, "ground_state": {"method": "r²SCAN+U+rVV10", "program": "dft", "energy_above_hull_meV_per_atom": 28, "band_gap_eV": 0.0, "magnetic_order": "ferromagnetic"}, "notes_on_the_results": {"notes": ["It is a half-metal in HSE06: the majority spin has a gap of 1.97 eV, with the Fermi level about 0.4 eV above the gap's lower edge.", "In r²SCAN+U+rVV10 it isn't a half-metal.", "The remaining notes are on the crystal's structure and ground state.", "The ground state's Fermi level lies about 0.3 eV below a gap of about 0.6 eV, with 1 hole between them for every 15 atoms.", "The crystal comes out as a metal with its U, which suits insulators: a U favours moments, and an order of charges or orbitals that would open a gap can be missed."]}, "run_times": {"this_property": ["HSE06 single point with band energies (15 atoms, 36 k-points, bands at 5 k-points, spin-polarised): 1.9 min on 16 vCPUs (Intel Xeon).", "HSE06 single point with band energies (15 atoms, 36 k-points, bands at 5 k-points, spin-polarised): 96 s on 32 vCPUs (Intel Xeon).", "PBEsol+U single point, 6 runs (15 atoms, 9 k-points, spin-polarised): 10 to 28 s each on 4 vCPUs (Intel Xeon), summing to 2.1 min.", "PBEsol+U search for the lowest filling of the orbitals (15 atoms, 9 k-points, spin-polarised, light settings): 58 s on 4 vCPUs (Intel Xeon).", "Together these used 94 vCPU-minutes."]}}